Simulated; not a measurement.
{"formula": "SrCuIn", "space_group": "C2/m", "property": "Bader charges", "method": {"name": "r²SCAN, with Bader's analysis of the density", "program": "our DFT code", "known_error": "In our tests on over 100 crystals, our DFT code's and VASP's mean charges of an element differed by 0.01 e in the median, and by about 0.3 e at most, in perchlorates, where our DFT code's match a calculation with all the electrons."}, "notes": ["A Bader charge is not an oxidation state: in a salt it's usually smaller, and in an alloy it also counts how the atoms share the space.", "Our own script averages the atoms' charges, and gives any maximum of the density on a bond between two like atoms of a non-metal or metalloid to those atoms.", "Electrons between the atoms, as in an electride, count as an atom's unless the density has a maximum there."], "values": {"mean_charges_e": {"Sr": 1.32, "Cu": -0.68, "In": -0.65}, "mean_basin_volumes_Å3": {"Sr": 21.5, "Cu": 22.1, "In": 34.5}}, "structure": {"cell": {"a": 12.648, "b": 4.441, "c": 5.676, "beta": 101.52}, "sites": [["Sr", "4i", 0.1164, 0, 0.321], ["Cu", "4i", 0.2141, 0, 0.8859], ["In", "4i", 0.4026, 0, 0.1877]], "relaxed_in": "r²SCAN", "starting_structure": "a calculated one from the Alexandria database"}, "ground_state": {"method": "r²SCAN", "program": "our DFT code", "energy_above_hull_meV_per_atom": 54, "magnetic_order": "none"}, "run_times": {"this_property": ["Our DFT code, r²SCAN single point with Bader charges (6 atoms, 672 k-points): 14 s on 16 vCPUs (AMD EPYC)."]}}